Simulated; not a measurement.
{"formula": "MgZnSe2", "space_group": "Pmc2_1", "property": "point defect", "of": {"defect": "Mg vacancy"}, "method": {"name": "r²SCAN+rVV10 supercell at one k-point, searched from several starting structures in PBEsol, corrected for its size, and set against HSE06's band edges", "program": "VASP 6.6.1, with our DFT code for the band edges and the permittivity, and pydefect 0.10.1 for the correction", "known_error": "This sort of defect wasn't checked systematically, but donors' levels deeper than 0.1 eV were 0.4 eV from measured ones on average, and anion vacancies' 0.6 eV, and localised holes were up to 0.8 eV too deep; formation energies were 0.5 eV off for Schottky and Frenkel pairs, nearly all in halides, and a like calculation of neutral oxygen vacancies was 0.8 eV off."}, "notes": ["Charges from +4 to −2 were calculated, in a supercell of 48 atoms whose images lie 9.8 Å apart. There, at one mean-value k-point, away from Γ, VASP relaxed 49 defect structures with PBEsol, and then, with r²SCAN+rVV10, the best at each charge that the defect held. A relaxation stops, often at its first step in the second functional, once it is predicted to gain under 4 meV more in the first or 8 meV in the second, and that gain is counted. One that runs out of steps may have up to 50 meV left. The size correction (after Kumagai and Oba) uses a static permittivity of 7.6 to 8.1 by axis.", "The remaining notes are on the crystal's structure and ground state.", "The gap in r²SCAN+rVV10 is typically 20 to 30% too narrow, by our tests."], "caution": "Some of these results are doubtful; see the notes after them.", "values": {"host_band_gap_eV": 3.0, "stable_charges": [2, -1, -2], "transition_levels": [{"charges": "+2/-1", "above_valence_band_eV": null, "below_conduction_band_eV": null}, {"charges": "-1/-2", "above_valence_band_eV": 1.52, "below_conduction_band_eV": 1.48, "kind": "hole localised at the defect"}], "formation_energy_with_fermi_level_at_valence_band_top_eV": {"+3": 1.36, "+2": 1.11, "0": 2.47, "-1": 3.0, "-2": 4.52}, "formation_energy_with_fermi_level_in_mid_gap_eV": 1.5, "growth_for_these_energies": {"favours_the_defect": "most", "chemical_potentials_from_elements_at_0_K_eV": {"Mg": -2.88}, "in_equilibrium_with": ["the phases into which the crystal would decompose, in its place", "solid MgSe from the Materials Project", "solid MgSe₂ from the Materials Project"]}, "opposite_growth": {"chemical_potentials_from_elements_at_0_K_eV": {"Mg": -1.29}, "in_equilibrium_with": ["the phases into which the crystal would decompose, in its place", "elemental Zn", "solid MgSe from the Materials Project", "solid ZnSe from the Materials Project"], "adds_to_formation_energy_eV": 1.59}, "unpaired_electrons": {"+2": 0, "-1": 1, "-2": 0}, "capture_of_a_carrier": {"charge_before": -1, "captures": "electron", "zero_phonon_line_eV": 1.48, "relaxation_energy_eV": 0.42, "mean_phonon_energy_meV": 24, "huang_rhys_factor": 17.5, "classical_barrier_to_nonradiative_capture_eV": 0.69, "emission_peak_if_radiative_eV": 1.07, "emission_width_at_300_K_eV": 0.36}}, "structure": {"cell": {"a": 4.081, "b": 7.11, "c": 6.685}, "sites": [["Mg", "2a", 0, 0.1706, 0], ["Zn", "2b", 0.5, 0.3363, 0.4994], ["Se", "2a", 0, 0.1738, 0.3841], ["Se", "2b", 0.5, 0.3436, 0.8662]], "relaxed_in": "r²SCAN+rVV10", "starting_structure": "a calculated one from the Alexandria database"}, "ground_state": {"method": "r²SCAN+rVV10", "program": "our DFT code", "energy_above_hull_meV_per_atom": 27, "magnetic_order": "none"}, "notes_on_the_results": {"notes": ["Aligned by the mean electrostatic potential, HSE06's valence-band top lies 0.33 eV below r²SCAN+rVV10's, and its conduction-band bottom 0.18 eV above r²SCAN+rVV10's, whose gap is 2.49 eV with the supercell's settings. Unless it is said below, a deep level stays put while those edges move, so its depth changes by that edge's shift.", "The level (+2/−1) isn't settled, since if the localised hole comes out too deep, it comes out too near the valence band. The crossing (+2/−2) doesn't depend on that, and lies 0.85 eV above the valence-band top. At the level (−1/−2) the hole is localised on a single Se (one with 1 Mg and 2 Zn neighbours). Its energy is taken from the orbital that it empties, in the distorted cell with that orbital filled, since r²SCAN would spread it out, and moves with the valence-band top from r²SCAN to HSE06.", "At a charge of −2, its 4 nearest Se (at first 2.56 Å away) move about 0.15 Å inwards. At a charge of +2, one Se atom nearby moves 3.1 Å, into the empty site, and then has 3 Se at 2.52 to 2.70 Å. At a charge of −1 the defect has the localised hole. 67% of its orbital is on one Se, with 6% on another Se nearby. The first Se's 2 bonds to Zn, of 2.39 Å, lengthen by 0.10 Å, and its bond to Mg, of 2.49 Å, lengthens by 0.10 Å. The Se moves 0.28 Å relative to those neighbours.", "At a charge of 0 it or the atoms near it can rearrange, but the best such structure that was found misses being stable by 0.10 eV where it comes nearest: its 4 nearest Se (at first 2.56 Å away) move by 0.1 to 0.6 Å inwards, and two Se have formed a bond of 2.43 Å.", "These energies put the crystal 27 meV per atom above its competing phases of other formulas, which is within the functional's error, so it is taken as level with them, which narrows the chemical potentials' range or fixes them.", "At a charge of −1 the defect can capture an electron from the conduction-band bottom, which frees 1.48 eV. The atoms then move, by 4.1 amu^½ Å in mass-weighted distance, and give 0.42 eV to phonons, so the emission peaks at 1.07 eV. Of that relaxation, 0.09 eV is the correction for the cell's size, mostly for the ions' polarisation beyond it. The motion and its forces are only those within the cell. By the forces that set off that motion, the phonons' mean energy is 24 meV, and so the Huang–Rhys factor is 18. That makes the band 0.23 eV wide at half its height in the cold, and 0.36 eV at 300 K. The two states' parabolas cross 0.69 eV up, which is the classical barrier to capture without light. Any error in HSE06's gap passes into these energies. Stiff modes rule the phonons' mean energy, so the Huang–Rhys factor is a lower bound. In our tests in GaN, this method's emission peaks were 0.15 to 0.9 eV too low.", "At a charge of 0 at least one starting structure didn't settle, or rearranged the whole cell, and is left out. At a charge of 0 or above, the vacancy's holes can bond the anions around it in many ways. So further starting structures brought those anions together, or moved one towards the empty site. The most promising new structures, if any, were also relaxed in r²SCAN+rVV10, and count where it finds them clearly lower. A still lower one isn't ruled out.", "These numbers aren't settled, and are only for information. Counted from the valence-band top, the runs put the level (+2/−1) at 0.63 eV.", "With the Fermi level at the valence-band top, the formation energy is 2.13 eV at a charge of +4. By these runs that charge is never stable, and in a larger cell the defect may not keep it.", "With the Fermi level less than 0.74 eV below the conduction-band bottom its energy is below zero, so it would form until it had pushed the Fermi level back.", "At a charge of +2 it has in effect become Se on Mg's site beside a vacancy of Se. No barrier to that change was calculated, so a plain vacancy may persist, with other levels. Only the nearest neighbours are listed, so longer bonds may be left out. HSE06 often makes so wide a gap too narrow, by a few tenths of an eV or, in the widest, by over 2 eV, so levels may lie further from one edge or both than is given, and one just inside the true gap may be missed. The edges' error also passes into the formation energies of charged states, and of those with a shallow or localised carrier.", "Another form of this crystal is 3 meV per atom lower, so this one may be unstable to a distortion that this supercell can't hold."]}, "run_times": {"this_property": ["Our DFT code, r²SCAN single point, 2 runs (8 atoms): 7 s (54 k-points) and 10 s (192 k-points) on 4 vCPUs (AMD EPYC).", "Our DFT code, r²SCAN single point with band energies, 2 runs (8 atoms, 54 k-points): 8 s (bands at 4 k-points) and 16 s (bands at 78 k-points) on 4 vCPUs (AMD EPYC).", "Our DFT code, HSE06 single point (8 atoms, 54 k-points): 43 s on 16 vCPUs (Intel Xeon).", "Our DFT code, r²SCAN single point with band energies (8 atoms, 108 k-points, bands at 4 k-points): 7 s on 4 vCPUs (AMD EPYC).", "Our DFT code, r²SCAN DFPT Γ-point phonons, permittivity and Born charges with their ground state (8 atoms, 90 k-points, further k-points of its own for the field's response): 95 s on 16 vCPUs (Intel Xeon).", "pydefect, finite-size charge corrections, 52 runs: 1 to 3 s each on 4 vCPUs, summing to 1.7 min.", "Its runs, timed or not, include those on the perfect crystal, and any on an element, but not those behind its hull of competing phases."]}}